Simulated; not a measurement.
{"formula": "K2Y2NpS6", "space_group": "C2/m", "property": "altermagnetism and spin splitting", "method": {"name": "r²SCAN+rVV10", "program": "dft", "known_error": "Its classing of a given order agreed with a second analysis for all 137 antiferromagnets in our tests, so it is as sure as the calculated order and structure."}, "notes": ["These values belong to the calculated collinear order, which may well not be the real one, and another order would have others.", "The values leave out spin–orbit coupling.", "The remaining notes are on the crystal's structure and ground state.", "A partly filled 5f shell has several states in r²SCAN, and a calculation can end in one that is up to 0.1 eV per atom above the lowest, with another gap and another ranking of the magnetic orders.", "The moments on neptunium are the spins alone, without the orbital moment, which opposes the spin and is usually as large or larger. The real moments on neptunium, and their order, may be quite different, or they may vanish.", "r²SCAN puts the filled 5f levels of neptunium too high and the empty ones too low, so the real gap may be much wider than r²SCAN's.", "With spin–orbit coupling a gap in r²SCAN+rVV10 is usually too narrow, so it needn't be nearer the real one than the gap without.", "r²SCAN+rVV10 can choose the wrong magnetic order, or give one to a crystal that really has none."], "structure": {"cell": {"a": 6.928, "b": 11.978, "c": 7.736, "beta": 107.57}, "sites": [["K", "4g", 0, 0.1689, 0], ["Y", "4h", 0, 0.3339, 0.5], ["Np", "2c", 0, 0, 0.5], ["S", "4i", 0.2597, 0, 0.301], ["S", "8j", 0.2304, 0.1652, 0.6989]], "relaxed_in": "r²SCAN+rVV10", "starting_structure": "a calculated one from the Alexandria database"}, "values": {"is_altermagnet": false, "largest_spin_moment_within_a_sphere_μB": 2.93}, "ground_state": {"method": "r²SCAN+rVV10", "program": "dft", "energy_above_hull_meV_per_atom": 15, "magnetic_order": "antiferromagnetic"}, "notes_on_the_results": {"notes": ["In the calculated order, spins are opposed in 2/3 of the Np–Np pairs at 6.92 Å and in none at 7.74 Å. The real crystal's pattern can be another.", "It isn't an altermagnet, since a translation takes one spin's atoms to the other's, which makes the two spins' bands the same at every k-point. None of the orders that were searched is one."]}}